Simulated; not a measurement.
{"formula": "AgZn3", "space_group": "P6_3/mmc", "property": "relaxed structure and formation energy", "method": {"name": "r²SCAN", "program": "dft", "known_error": "On alloys and other crystals with few anions or none in our tests, it missed measured formation enthalpies by 0.05 eV per atom and volumes by 1.5% on average. Its competing phases and elements may have used any of our builds. Put on one zero, their energies agreed within 0.13 meV per atom in nine of ten, but about one magnetic run in fifty ended in another state."}, "notes": ["A learned potential took the relaxation's first steps, and DFT finished it. No distortion of lower symmetry was looked for, except any that an order of spins or orbitals brings, so the crystal may be unstable against one.", "The hull is built from a list of measured and predicted phases of these elements, in the same method. Most of those were relaxed by a learned potential and then loosely by DFT, which in a few left the potential's cell as it was.", "In our tests the cohesive energies of 22 transition metals missed by 0.4 eV per atom on average, and a compound carries its elements' errors in proportion.", "The states at the Fermi level are averaged over about 0.1 eV.", "The formation energy is relative to fcc Ag and hcp Zn.", "The relaxed crystal is itself among the listed phases, one from the Materials Project."], "values": {"formation_energy_eV_per_atom": -0.032, "energy_above_hull_meV_per_atom": 8, "cohesive_energy_eV_per_atom": 1.85, "band_gap_eV": 0.0, "states_at_fermi_level_per_eV_per_atom": 0.21, "unenhanced_sommerfeld_coefficient_mJ_per_K2_per_mol_of_atoms": 0.48, "density_g_per_cm3": 8.54, "volume_Å3_per_atom": 14.78, "magnetic_order": "none", "dimensions_of_bonding": 3, "is_polar": false, "nearest_neighbours_Å": {"Zn–Zn": 2.71, "Ag–Zn": 2.74}, "neighbours": {"Ag": "12 Zn (6 at 2.74 and 6 at 2.79 Å) [anticuboctahedron]", "Zn": "8 Zn (4 at 2.71, 2 at 2.74 and 2 at 2.83 Å) and 4 Ag (2 at 2.74 and 2 at 2.79 Å) [anticuboctahedron]"}, "shortest_distances_of_other_pairs_Å": {"Ag–Ag": 3.9}, "lowest_mixture_of_other_formulas": [{"formula": "AgZn2", "space_group": "Fd-3m", "share_of_atoms": 0.5, "formation_energy_eV_per_atom": -0.048, "structure_is_by_analogy": true}, {"formula": "AgZn5", "space_group": "P-62m", "share_of_atoms": 0.5, "formation_energy_eV_per_atom": -0.032, "structure_is_from": "OQMD"}], "energy_above_that_mixture_meV_per_atom": 8}, "measured": ["Measured on Ag0.25Zn0.75 (alloy, P63/mmc): band gap 0 eV (a metal, no gap)."], "structure": {"cell": {"a": 5.579, "c": 4.386}, "sites": [["Ag", "2c", "1/3", "2/3", 0.25], ["Zn", "6h", 0.836, 0.672, 0.25]], "relaxed_in": "r²SCAN", "before_relaxation": {"source": "a calculated one from the Alexandria database", "space_group": "P6_3/mmc", "cell": {"a": 5.695, "c": 4.408}, "sites": [["Ag", "2c", "1/3", "2/3", 0.25], ["Zn", "6h", 0.8359, 0.6718, 0.25]]}}, "notes_on_the_results": {"notes": ["Another structure of this formula, one from the Materials Project in space group P-6m2, lies 11 meV per atom above the crystal.", "No lower state came from starting with parallel spins."]}, "run_times": {"relaxation_and_ground_state": ["The learned potential PET-MAD, first guess at the structure, which DFT may not use (8 atoms): 11 s on 4 vCPUs (AMD EPYC).", "r²SCAN single point, 5 runs (8 atoms): from 7 s (392 k-points, light settings) to 13 s (891 k-points) on 4 vCPUs (Intel Xeon), summing to 55 s.", "r²SCAN relaxation (8 atoms, 441 k-points, 5 steps): 16 s on 4 vCPUs (Intel Xeon).", "r²SCAN relaxation (8 atoms, 891 k-points, 5 steps): 14 s on 16 vCPUs (Intel Xeon).", "r²SCAN single point with band energies (8 atoms, 441 k-points, bands at 166 k-points): 16 s on 4 vCPUs (Intel Xeon).", "Together these used 10 vCPU-minutes."]}}